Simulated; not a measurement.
{"material": "amorphous SiO₂/largely crystalline HfO₂ with an oxide layer of 75% Sc and 25% Ti", "family": "dipole layers between amorphous silica and largely crystalline hafnia", "design": {"dopant": "Ti", "codopant": "Sc", "share": 75}, "added_cations_1e14_per_cm2": {"Sc": 5.44, "Ti": 1.81}, "method": "Learned potentials made this structure. NEP89 quenched the two films, and PET-MAD relaxed them, and then, with every mass set to 25 u, melted the middle of the stack at 5000 K, held it at 3200 K for 4.5 ps, cooled it to 1400 K in 9 ps and then to 100 K, and relaxed it. r²SCAN at 500 eV (PAW, Γ point, dipole correction) then relaxed it for up to 12 steps, towards 0.12 eV/Å. Atoms tagged 0 stayed where the potentials put them, and those tagged 2 moved as one body. The undoped stacks' and crystalline oxides' values were calculated beforehand in the DFT code, with the same PAW files. A threshold shift is the vacuum step of a blank, which is the same stack with a layer of HfO₂, less this stack's.", "check_against_measurements": "This method missed its check: for six elements, differences between mean shifts were 0.32 V off, where 0.25 was allowed and predicting no change gives 0.44. That supports a large change's direction, and not its size. The other quantities are unchecked. Measured with Sc alone, in other stacks: −0.05 V for a whole film of its oxide, with fixed charge taken out (Adachi et al., ECS Transactions 11(4), 157, 2007). Measured with Ti alone, in other stacks: about +0.25 V for 1 nm of its oxide (Maeng et al., Applied Physics Letters 96, 082905, 2010).", "limits": "There is no silicon channel, gate metal or fixed charge, and the layer was put at the interface by hand. The potentials have no explicit long-range electrostatics. PET-MAD's energies favour large dipoles more than r²SCAN's do, so it probably exaggerates differences between layers. The slab's free faces can set its gap. The melt's height is fixed by an assumed volume for each oxide, which the added thickness mostly repeats.", "note": "This is one small glass. Its step scatters from glass to glass by 0.6 to 1.2 V, depending on the layer, so only the mean of many is a prediction. A state's shares are as the DFT code divides it among the atoms, and another division would give other shares.", "zero_of_the_shifts": "The blank only adds HfO₂ to HfO₂, which should shift nothing, yet its vacuum step lies 0.26 ± 0.05 V from that of the stack with no layer, for an unknown cause. So the zero of these shifts is unsure by about that much, and those from the blank were mostly more negative than the measured ones. This layer's mean shift is negative from the blank and positive from the stack with no layer, so the calculation doesn't show which way it moves a threshold.", "threshold_shift_of_all_cells_V": {"mean": -0.134, "standard_error": 0.06, "cells": 128, "mean_from_the_stack_with_no_layer": 0.131}, "r2SCAN": {"vacuum_step_hafnia_less_silica_eV": -2.691, "slab_gap_eV": 3.453, "highest_filled_state_shares": {"O": 0.96, "Si": 0.03, "Hf": 0.0, "Sc": 0.01, "Ti": 0.0}, "lowest_empty_state_shares": {"O": 0.21, "Si": 0.01, "Hf": 0.0, "Sc": 0.03, "Ti": 0.75}, "threshold_shift_V": 0.305, "largest_force_left_eV_per_angstrom": 0.261, "dopants": {"Sc": {"effective_coordination_number": 4.27, "oxygen_bond_angstrom": 2.045, "share_of_its_oxygens_on_Si": 0.7, "share_of_its_oxygens_on_Hf": 0.25}, "Ti": {"effective_coordination_number": 3.89, "oxygen_bond_angstrom": 1.845, "share_of_its_oxygens_on_Si": 0.62, "share_of_its_oxygens_on_Hf": 0.12}}, "Si_O_Si_bridges": 37, "oxygens_on_one_Si": 22, "O_O_bonds": 0}, "structure_from_the_learned_potentials": {"cell_angstrom": [10.5, 10.5, 29.0], "elements": "O Si Si Si O O O Si O O O Si Si O Si O Si Si Si O Si O O Si O O O Si Si O O O O O Si O O Si O O Si O O O O Si O O Si O O O O Si O Si O O O Si Si O O Si O O O O O O O O Hf O O Hf O O O O Hf O O Hf Hf O Hf O O O Hf O Hf O O O O O Hf O Hf O O O Hf O O Hf O O Hf Hf O O Hf O O O O Hf Hf O O O O Hf O Hf O O Hf O O O Hf O O O Hf O Hf O O Hf O O Sc Sc O O Sc Sc Sc O O O O O O Ti O O O Ti Sc", "tags": "111000111110010001101110010110011100010110000011001010110000011100100001212122111212211222111112212121112212111121222211221111222212112222221121111111111111111111111", "positions_angstrom": [[3.953, 3.969, 10.013], [3.696, 7.844, 16.675], [6.447, 7.28, 9.328], [1.159, 3.825, 6.104], [6.919, 7.622, 6.12], [6.469, 1.469, 6.341], [10.003, 3.924, 9.856], [5.802, 5.505, 14.798], [9.796, 1.901, 12.705], [7.916, 0.402, 11.295], [4.206, 5.093, 14.76], [8.874, 3.632, 6.43], [10.361, 4.846, 8.605], [3.706, 1.582, 14.73], [3.841, 4.795, 5.908], [1.033, 4.197, 7.691], [7.846, 0.888, 7.019], [7.139, 1.199, 10.082], [4.702, 9.778, 10.062], [4.77, 3.497, 5.509], [9.216, 10.001, 16.17], [10.258, 0.911, 10.478], [5.935, 1.402, 16.305], [8.081, 8.376, 7.004], [1.217, 0.791, 8.341], [6.949, 6.132, 10.339], [1.856, 8.238, 7.522], [2.835, 1.939, 13.419], [0.644, 10.39, 9.556], [8.982, 2.022, 6.723], [10.392, 9.069, 8.973], [3.171, 7.633, 15.222], [5.505, 8.382, 10.043], [4.74, 3.565, 17.923], [2.26, 1.358, 7.238], [3.602, 4.779, 7.507], [3.718, 9.927, 8.731], [9.423, 0.494, 11.865], [2.317, 4.683, 5.316], [7.188, 2.772, 10.525], [3.173, 4.056, 11.457], [7.567, 8.204, 8.563], [1.594, 2.268, 6.089], [10.159, 4.002, 5.478], [4.715, 6.122, 5.586], [6.066, 3.047, 6.392], [9.163, 4.609, 12.198], [5.624, 0.607, 10.053], [0.318, 7.854, 7.997], [0.245, 6.421, 8.771], [1.665, 9.727, 10.594], [8.157, 9.908, 6.462], [9.533, 3.768, 14.951], [4.162, 3.597, 8.449], [6.781, 5.072, 13.509], [7.191, 8.324, 14.714], [7.372, 3.883, 5.868], [3.384, 2.216, 8.05], [7.768, 0.681, 8.604], [3.17, 9.232, 7.355], [5.41, 7.195, 6.596], [1.984, 8.436, 12.949], [7.855, 9.04, 16.151], [2.426, 9.682, 12.014], [5.585, 6.609, 8.111], [2.811, 0.039, 6.462], [3.967, 9.724, 11.517], [9.612, 7.793, 6.876], [8.996, 4.578, 7.752], [4.389, 8.449, 6.664], [5.712, 3.369, 7.964], [2.158, 0.599, 12.807], [4.296, 10.488, 23.256], [6.06, 7.167, 14.966], [5.768, 10.489, 21.871], [0.69, 1.763, 18.248], [3.003, 8.745, 23.628], [8.288, 6.987, 21.676], [10.254, 6.906, 17.998], [4.516, 5.322, 19.704], [0.593, 8.764, 18.13], [8.291, 3.488, 21.678], [9.632, 10.482, 17.72], [4.296, 3.488, 23.258], [6.88, 5.241, 22.162], [1.938, 1.733, 20.035], [8.657, 3.5, 19.614], [5.763, 6.989, 21.869], [0.197, 1.738, 23.679], [0.196, 8.74, 23.681], [6.055, 1.922, 18.14], [7.188, 1.761, 20.049], [6.081, 5.179, 18.14], [9.204, 0.781, 15.213], [9.763, 5.224, 19.82], [3.042, 10.489, 21.67], [5.444, 8.737, 23.684], [7.176, 8.695, 20.049], [9.548, 3.488, 23.259], [6.439, 4.993, 16.191], [1.629, 5.243, 22.157], [0.447, 6.36, 13.881], [2.149, 3.285, 18.053], [1.827, 10.482, 18.093], [1.633, 1.74, 22.155], [0.512, 6.992, 21.866], [0.019, 9.002, 15.946], [6.883, 1.738, 22.164], [4.414, 1.513, 19.365], [9.708, 1.632, 19.693], [3.139, 10.447, 19.617], [8.688, 6.919, 19.588], [5.768, 3.489, 21.872], [7.279, 6.984, 18.113], [1.632, 8.741, 22.154], [0.517, 10.49, 21.865], [0.194, 5.24, 23.681], [5.441, 5.24, 23.684], [7.225, 5.229, 19.994], [3.459, 3.476, 19.531], [9.546, 6.989, 23.258], [8.294, 10.482, 21.678], [7.332, 3.489, 18.119], [3.28, 5.475, 12.166], [4.482, 8.814, 19.516], [8.432, 0.011, 19.603], [3.04, 3.491, 21.674], [9.551, 10.486, 23.258], [8.254, 5.241, 23.632], [8.257, 1.741, 23.633], [0.724, 5.113, 18.092], [3.0, 5.245, 23.628], [8.522, 7.582, 14.092], [1.66, 5.085, 16.307], [6.881, 8.739, 22.162], [3.036, 6.998, 21.672], [0.515, 3.491, 21.866], [3.004, 1.742, 23.627], [4.293, 6.991, 23.257], [5.444, 1.738, 23.684], [3.364, 7.0, 19.558], [1.886, 8.669, 20.011], [8.254, 8.738, 23.634], [6.11, 8.633, 18.254], [4.589, 9.25, 16.778], [1.986, 5.358, 19.741], [2.572, 6.314, 13.848], [9.096, 5.503, 14.002], [1.65, 2.928, 14.021], [9.908, 9.714, 12.651], [2.637, 3.471, 15.928], [0.086, 8.335, 13.898], [7.18, 4.555, 11.472], [0.942, 2.004, 16.228], [2.413, 7.699, 17.749], [6.903, 10.47, 18.259], [3.723, 2.782, 12.34], [10.059, 3.499, 18.039], [6.391, 9.585, 14.13], [10.339, 3.361, 11.496], [4.695, 6.902, 17.662], [9.687, 8.797, 19.621], [1.566, 3.694, 11.345], [10.332, 2.252, 14.744], [5.094, 0.146, 15.2]]}, "structure_after_r2SCAN": {"cell_angstrom": [10.5, 10.5, 29.0], "elements": "O Si Si Si O O O Si O O O Si Si O Si O Si Si Si O Si O O Si O O O Si Si O O O O O Si O O Si O O Si O O O O Si O O Si O O O O Si O Si O O O Si Si O O Si O O O O O O O O Hf O O Hf O O O O Hf O O Hf Hf O Hf O O O Hf O Hf O O O O O Hf O Hf O O O Hf O O Hf O O Hf Hf O O Hf O O O O Hf Hf O O O O Hf O Hf O O Hf O O O Hf O O O Hf O Hf O O Hf O O Sc Sc O O Sc Sc Sc O O O O O O Ti O O O Ti Sc", "tags": "111000111110010001101110010110011100010110000011001010110000011100100001212122111212211222111112212121112212111121222211221111222212112222221121111111111111111111111", "positions_angstrom": [[3.999, 3.938, 10.009], [4.259, 7.403, 16.278], [6.469, 7.263, 9.315], [1.159, 3.825, 6.104], [6.919, 7.622, 6.12], [6.469, 1.469, 6.341], [9.989, 4.017, 9.904], [6.27, 5.146, 14.581], [9.935, 1.616, 12.711], [7.903, 0.306, 11.299], [4.805, 4.5, 14.817], [8.874, 3.632, 6.43], [10.361, 4.846, 8.605], [4.098, 1.323, 14.529], [3.841, 4.795, 5.908], [1.033, 4.197, 7.691], [7.846, 0.888, 7.019], [7.163, 1.126, 10.073], [4.72, 9.752, 10.042], [4.77, 3.497, 5.509], [9.57, 9.568, 15.861], [10.201, 0.899, 10.435], [6.412, 0.961, 15.92], [8.081, 8.376, 7.004], [1.217, 0.791, 8.341], [7.064, 6.126, 10.28], [1.856, 8.238, 7.522], [3.053, 1.641, 13.32], [0.639, 10.39, 9.524], [8.982, 2.022, 6.723], [10.392, 9.069, 8.973], [3.578, 7.187, 14.885], [5.514, 8.352, 10.043], [5.373, 3.182, 17.468], [2.26, 1.358, 7.238], [3.602, 4.779, 7.507], [3.718, 9.927, 8.731], [9.418, 0.298, 11.838], [2.317, 4.683, 5.316], [7.339, 2.688, 10.465], [3.227, 3.7, 11.413], [7.567, 8.204, 8.563], [1.594, 2.268, 6.089], [10.159, 4.002, 5.478], [4.715, 6.122, 5.586], [6.066, 3.047, 6.392], [9.408, 4.184, 12.253], [5.636, 0.583, 10.055], [0.318, 7.854, 7.997], [0.245, 6.421, 8.771], [1.692, 9.815, 10.562], [8.157, 9.908, 6.462], [9.934, 3.364, 14.998], [4.162, 3.597, 8.449], [7.055, 4.785, 13.207], [7.46, 7.933, 14.39], [7.372, 3.883, 5.868], [3.384, 2.216, 8.05], [7.768, 0.681, 8.604], [3.17, 9.232, 7.355], [5.41, 7.195, 6.596], [2.003, 8.196, 12.687], [8.155, 8.616, 15.847], [2.444, 9.541, 11.951], [5.585, 6.609, 8.111], [2.811, 0.039, 6.462], [3.993, 9.694, 11.508], [9.612, 7.793, 6.876], [8.996, 4.578, 7.752], [4.389, 8.449, 6.664], [5.712, 3.369, 7.964], [2.178, 0.326, 12.961], [5.018, 10.055, 22.873], [6.306, 6.818, 14.754], [6.491, 10.056, 21.488], [1.342, 1.349, 17.895], [3.726, 8.313, 23.245], [9.011, 6.555, 21.294], [10.842, 6.475, 17.608], [5.197, 4.896, 19.301], [1.148, 8.347, 17.697], [9.014, 3.056, 21.295], [10.104, 9.922, 17.396], [5.018, 3.056, 22.876], [7.603, 4.809, 21.78], [2.644, 1.318, 19.667], [9.31, 3.066, 19.223], [6.486, 6.557, 21.486], [0.919, 1.306, 23.296], [0.919, 8.307, 23.299], [6.681, 1.504, 17.723], [7.853, 1.356, 19.668], [6.761, 4.767, 17.768], [9.448, 0.408, 15.025], [10.418, 4.813, 19.464], [3.765, 10.057, 21.288], [6.166, 8.305, 23.301], [7.854, 8.268, 19.638], [10.27, 3.056, 22.876], [7.308, 4.738, 15.772], [2.352, 4.81, 21.774], [0.558, 5.958, 13.87], [2.795, 2.864, 17.646], [2.403, 10.022, 17.765], [2.356, 1.308, 21.773], [1.234, 6.559, 21.483], [0.33, 8.558, 15.533], [7.606, 1.306, 21.781], [5.058, 1.104, 18.926], [10.354, 1.187, 19.306], [3.788, 10.001, 19.228], [9.351, 6.513, 19.207], [6.49, 3.057, 21.489], [7.907, 6.564, 17.755], [2.355, 8.308, 21.772], [1.24, 10.058, 21.482], [0.917, 4.808, 23.299], [6.164, 4.807, 23.302], [7.893, 4.791, 19.607], [4.122, 3.059, 19.127], [10.268, 6.557, 22.876], [9.016, 10.05, 21.296], [7.969, 3.071, 17.719], [3.244, 4.982, 12.342], [5.15, 8.403, 19.101], [9.049, -0.422, 19.228], [3.763, 3.058, 21.292], [10.273, 10.054, 22.875], [8.977, 4.809, 23.25], [8.979, 1.308, 23.251], [1.362, 4.712, 17.75], [3.723, 4.812, 23.245], [8.713, 7.135, 13.767], [2.284, 4.748, 15.958], [7.604, 8.307, 21.779], [3.759, 6.566, 21.29], [1.238, 3.059, 21.484], [3.727, 1.309, 23.244], [5.015, 6.558, 22.874], [6.167, 1.306, 23.302], [4.029, 6.601, 19.166], [2.596, 8.237, 19.669], [8.977, 8.306, 23.252], [6.749, 8.228, 17.789], [5.111, 8.833, 16.387], [2.664, 4.918, 19.369], [2.545, 5.699, 14.028], [9.243, 5.015, 14.057], [2.057, 2.748, 13.999], [9.919, 9.434, 12.434], [3.53, 3.163, 15.656], [0.202, 7.915, 13.51], [7.559, 4.483, 11.237], [1.307, 1.305, 15.95], [3.009, 7.272, 17.408], [7.477, 10.079, 17.915], [3.85, 2.34, 12.089], [10.727, 3.096, 17.715], [6.708, 9.19, 13.767], [10.416, 2.976, 11.313], [5.296, 6.48, 17.263], [10.388, 8.356, 19.29], [1.653, 3.22, 11.181], [10.68, 1.861, 14.606], [5.462, -0.219, 14.819]]}, "run_times": ["melt and quench of 2 cells with the learned potential PET-MAD, 64 runs (165 atoms): 2,443 to 5,454 s each on 4 vCPUs (AMD EPYC, Intel Xeon).", "r²SCAN relaxation, 128 runs (165 atoms): 82 to 1,142 s each on 16 vCPUs (AMD EPYC, Intel Xeon).", "HSE06 single point, 4 runs (165 atoms): 401 to 666 s each on 16 vCPUs (AMD EPYC)."]}